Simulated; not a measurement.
{"formula": "Mn3Cr2Te8", "space_group": "P-3m1", "property": "magnetic ground state among collinear orders", "method": {"name": "r²SCAN+rVV10", "program": "dft", "known_error": "On metals of V to Ni other than oxides and halides in our tests, it told rightly whether a magnet has a net moment or is an antiferromagnet in 82 of 96, made strong magnets' net moments 14% too large on average, and gave moments to 13 of 22 that have no magnetic order. Its competing phases and elements may have used any of our builds. Put on one zero, their energies agreed within 0.13 meV per atom in nine of ten, but about one magnetic run in fifty ended in another state."}, "notes": ["The moments are spins alone, and a site's is that within a sphere whose radius is about 0.4 of its atom's shortest bond.", "A label such as Cr1 counts that element's sites, in the structure's order.", "The values with spin–orbit coupling rest on a further run, with no atom moved and the spins started along c. All the others leave it out.", "The polarisation is averaged over about 0.1 eV.", "Moments that are too large can reverse the polarisation's sign, as they do in iron.", "In our tests, without rVV10, r²SCAN made most magnetic metals' net moments too large, a few by over half. A weak moment can be several times too large, and even a large one may not be real."], "caution": "Some of these results are doubtful; see the notes after them.", "structure": {"cell": {"a": 7.948, "c": 6.199}, "sites": [["Mn", "3e", 0.5, 0, 0], ["Cr", "1a", 0, 0, 0], ["Cr", "1b", 0, 0, 0.5], ["Te", "2d", "1/3", "2/3", 0.2356], ["Te", "6i", 0.1654, 0.8346, 0.7499]], "relaxed_in": "r²SCAN+rVV10", "starting_structure": "a calculated one, made by putting other elements into a structure from the Materials Project or the Crystallography Open Database and relaxing it with the learned potential PET-OMat"}, "values": {"magnetic_order": "ferromagnetic", "kind_of_order_is_decided_in_this_method": true, "net_moment_μB_per_formula_unit": 17.18, "magnetisation_T": 0.59, "site_moments_μB": {"Mn": 3.94, "Cr1": 3.21, "Cr2": 3.42, "Te1": -0.18, "Te2": -0.2}, "spin_polarisation_at_fermi_level_percent": 87, "with_spin_orbit": {"sizes_of_spin_moments_μB": {"Mn": 3.95, "Cr": {"from": 3.22, "to": 3.44}, "Te": 0.18}, "net_spin_moment_μB_per_formula_unit": 17.37}, "without_it_on_the_same_k_points": {"sizes_of_spin_moments_μB": {"Mn": 3.94, "Cr": {"from": 3.21, "to": 3.43}, "Te": 0.19}, "net_spin_moment_μB_per_formula_unit": 17.22}, "list_of_orders": [{"order": "parallel spins", "energy_meV_per_magnetic_atom": 0}, {"order": "spins opposed in all of the Cr1–Cr2 pairs at 3.11 Å, none of the Mn–Mn pairs at 3.97 Å, all of the Cr1–Mn pairs at 3.97 Å and none of the Cr2–Mn pairs at 5.04 Å", "energy_meV_per_magnetic_atom": 37}, {"order": "spins opposed in half of the Cr1–Cr2 pairs at 3.11 Å, none of the Mn–Mn pairs at 3.97 Å, none of the Cr1–Mn pairs at 3.97 Å and half of the Cr2–Mn pairs at 5.04 Å", "energy_meV_per_magnetic_atom": 83}, {"order": "Cr opposed to Mn (spins opposed in none of the Cr1–Cr2 pairs at 3.11 Å, none of the Mn–Mn pairs at 3.97 Å, all of the Cr1–Mn pairs at 3.97 Å and all of the Cr2–Mn pairs at 5.04 Å)", "energy_meV_per_magnetic_atom": 164}]}, "ground_state": {"method": "r²SCAN+rVV10", "program": "dft", "energy_above_hull_meV_per_atom": 10}, "notes_on_the_results": {"notes": ["By their coarse meshes of k-points, the list's energies can be several meV off.", "This is the lowest state found from nine collinear starts. The list's distances and energies, per Mn or Cr atom, are from rougher runs with fewer k-points, on the structure relaxed from parallel spins. With the two compared states relaxed and with the full k-points, the best other state lies 35 meV per Mn or Cr atom higher. The list leaves out further states, from +89 up."]}}